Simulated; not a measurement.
{"formula": "BaSrNi", "space_group": "P2_1/m", "property": "plasma frequency and Fermi velocity", "method": {"name": "r²SCAN+rVV10", "program": "The DFT code and BoltzTraP2 26.3.1", "known_error": "In our tests on 28 metals, its plasma frequencies missed the measured ones by 13% in the median and were mostly too high, most of all in the magnets Fe and FeSn, at 1.7 and 2.6 times the measured."}, "notes": ["BoltzTraP2 interpolated the bands from 2324 irreducible k-points. The sums over the Fermi surface are at 300 K, without spin–orbit coupling. The plasma frequency is Drude's, unscreened. All electrons are taken to have one mean free path λ, which isn't calculated. Correlations that make electrons heavier are left out.", "These are the figures of the magnetic order that is given, and can change much with that order."], "caution": "The crystal's structure or ground state is in some doubt; see the notes after the results.", "values": {"plasma_frequency_eV": 1.85, "rms_fermi_velocity_1e5_m_per_s": 2.84, "resistivity_times_mean_free_path_1e-16_ohm_m2": 44.3, "lowest_plasma_frequency_eV": 1.2, "highest_plasma_frequency_eV": 2.27, "resistivity_times_mean_free_path_along_best_axis_1e-16_ohm_m2": 27.7, "resistivity_times_mean_free_path_along_worst_axis_1e-16_ohm_m2": 92.3}, "structure": {"cell": {"a": 7.562, "b": 4.212, "c": 7.925, "beta": 99.12}, "sites": [["Ba", "2e", 0.1749, 0.25, 0.2856], ["Sr", "2e", 0.3548, 0.25, 0.7826], ["Ni", "2e", 0.5474, 0.25, 0.483]], "relaxed_in": "r²SCAN+rVV10", "starting_structure": "a calculated one from the Alexandria database"}, "ground_state": {"method": "r²SCAN+rVV10", "program": "dft", "energy_above_hull_meV_per_atom": 73, "magnetic_order": "antiferromagnetic"}, "notes_on_the_results": {"notes": ["The plasma frequency is 2.27 eV along b, 1.92 at 19° from [10−1] and 1.20 at 21° from the normal to the bc plane, with a root mean square of 1.85. On their own k-mesh, these sums have 0.67 states per eV and atom at the Fermi level.", "The resistivity times λ is 27.7 × 10⁻¹⁶ Ω m² along b, 48.0 at 19° from c and 92.3 at 19° from the normal to the bc plane, with a harmonic mean of 44.3.", "The remaining notes are on the crystal's structure and ground state.", "Another structure of this formula, one from Alexandria in space group C2/m, lies 28 meV per atom below the crystal.", "DFT often gives a metal weak moments that the real one lacks, so this one's may not be real."]}, "run_times": {"this_property": ["r²SCAN+rVV10 single point with band energies, 13 runs (12 atoms, 192 k-points, spin-polarised): from 49 s (bands at 306 k-points) to 3.9 min (bands at 581 k-points) on 16 vCPUs, summing to 29 min.", "BoltzTraP2, band interpolation and Boltzmann transport, 5 runs (12 atoms, 16 bands): from 3 s (126 irreducible k-points) to 26 s (2,324 irreducible k-points) on 4 vCPUs (Intel Xeon), summing to 42 s.", "Together these used 7.9 vCPU-hours."]}}